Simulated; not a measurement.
{"formula": "YbAlAsO", "space_group": "Pmc2_1", "property": "refractive index and optical absorption", "method": {"name": "r²SCAN by independent particles, moved to HSE06's gap, without excitons, local fields, phonons or spin–orbit coupling", "program": "dft", "known_error": "We have no test on compounds of ytterbium, and in our tests on 54 other crystals with direct gaps over 1.2 eV, it missed the refractive index measured below the gap by 3% on average."}, "notes": ["The onsets share the error of HSE06's gap. In our tests on two compounds of divalent ytterbium, HSE06's gap without spin–orbit coupling was 0.3 and 0.85 eV narrower than the measured one.", "HSE06 puts ytterbium's filled 4f levels too high, so a gap that starts from them is too narrow, and far too narrow with the coupling.", "Coordinates of k are in the reciprocal axes of the conventional cell.", "The remaining notes are on the crystal's structure and ground state.", "r²SCAN binds trivalent Yb too weakly, by about 0.6 eV for each Yb atom beyond its usual error, and divalent YbCl₂ by 0.4, in our tests against measurement.", "r²SCAN puts ytterbium's filled 4f states too high, so the real gap may be much wider than r²SCAN's.", "With spin–orbit coupling a gap in r²SCAN is usually too narrow, so it needn't be nearer the real one than the gap without."], "caution": "Some of these results are doubtful; see the notes after them.", "values": {"refractive_index_at_long_wavelengths": 2.89, "electronic_permittivity": 8.34, "refractive_index_at_589_nm": 2.6, "refractive_index_at_589_nm_by_polarisation": {"along a": 2.82, "along b": 2.48, "along c": 2.52}, "birefringence_at_long_wavelengths": 0.216, "birefringence_at_589_nm": 0.341, "abbe_number": null, "onset_of_direct_absorption_at_1_per_μm_eV": 1.46, "onset_above_band_gap_eV": 0.12, "onset_of_direct_absorption_at_10_per_μm_eV": 1.51, "direct_absorption_at_589_nm_per_μm": 28, "efficiency_of_an_ideal_solar_cell_0.5_μm_thick_by_direct_absorption_percent": 29.3}, "structure": {"cell": {"a": 4.132, "b": 6.661, "c": 5.725}, "sites": [["Yb", "2a", 0, 0.2204, 0], ["Al", "2b", 0.5, 0.3867, 0.3863], ["As", "2a", 0, 0.2191, 0.5023], ["O", "2b", 0.5, 0.3853, 0.0619]], "relaxed_in": "r²SCAN", "starting_structure": "a calculated one from the Open Quantum Materials Database"}, "ground_state": {"method": "r²SCAN", "program": "dft", "energy_above_hull_meV_per_atom": 157, "magnetic_order": "none"}, "notes_on_the_results": {"notes": ["The shift to HSE06's gap, of 1.27 eV, is probably set by d or f levels. It would then be false for the other transitions, and this spectrum far from the real one.", "Every transition is moved up by 1.27 eV, which makes the least direct gap 1.46 eV, as in HSE06. The band gap in HSE06 is 1.35 eV, and without phonons nothing is absorbed between the two.", "The transition across r²SCAN's least direct gap, at a point near k = (0.33, 0, 0), is weak: its Kane energy 2|p|²/m is 0.14 eV, as a mean over polarisations (0.00 along a, 0.42 along b and 0.00 along c). The first transition at that point whose mean Kane energy is 1 eV or more lies 2.37 eV higher. But absorption is strong just above that gap, so the transition across the least direct gap doesn't describe the edge.", "The polarisations' onsets lie close together: their spread, from where one reaches 1 per μm to where all do, is 0.07 eV.", "Up to 8 eV, the mean ε₂, smoothed by 0.1 eV, has peaks of 8.2 at 1.7 eV, 8.0 at 5.7 eV and 8.1 at 7.2 eV.", "Light of 589 nm lies above the direct gap, so the index there is the real part of a complex one, which we haven't tested and which can change fast with the wavelength. The mean index doesn't rise from 656 nm to 486, where it is 3.15 and 2.14, so it has no Abbe number.", "Sunlight (AM1.5G) offers 34.8 mA/cm² above the band gap of 1.35 eV, of which a film 500 nm thick on a mirror, with no reflection at its front, absorbs 30.4 by direct transitions. With only the radiative loss of a perfect absorber with that gap, a film's efficiency would be 29.3%. That is as uncertain as the absorption near the edge.", "The shift exceeds the gap that it corrects, so the strength of the absorption near the edge is uncertain. r²SCAN misplaces the f levels of Yb, so the transitions from or to them are unreliable.", "Spin–orbit coupling, which is left out, narrows the least direct gap by 0.46 eV, and may move the onsets by as much. A solar cell's efficiency could be far from this one.", "The remaining notes are on the crystal's structure and ground state.", "Spin–orbit coupling takes the ground state's density of states at the Fermi level from 0.00 to 1.44 per eV per atom."]}, "run_times": {"this_property": ["HSE06 single point with band energies (8 atoms, 108 k-points, bands at 9 k-points): 2.4 min on 16 vCPUs (Intel Xeon).", "r²SCAN single point with independent-particle optics (8 atoms, 210 k-points, 105-point k-mesh for the optics, 90 bands, k·p interpolation between the k-points): 71 s on 4 vCPUs (Intel Xeon).", "r²SCAN single point with independent-particle optics (8 atoms, 210 k-points, 1 k-point for the optics, 21 empty bands): 43 s on 4 vCPUs (Intel Xeon).", "Together these used 45 vCPU-minutes."]}}